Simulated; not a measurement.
{"formula": "CaCu4Sn2", "space_group": "I4/mcm", "property": "Mössbauer parameters", "of": {"nucleus": "119Sn"}, "method": {"name": "r²SCAN", "program": "dft", "known_error": "In our tests its isomer shifts missed 27 measured ones by 0.12 mm/s on average, and its splittings were typically a quarter off, and too large for tin(II)."}, "notes": ["The parameters are for atoms at rest. Velocities are for the γ ray of 23.87 keV. The splitting has the sign of eQVzz, for the excited level's tabulated quadrupole moment Q of −132 mb (Stone, IAEA, INDC(NDS)-0833, 2021).", "The isomer shift is against CaSnO₃ or SnO₂, from the density at the nucleus by a straight line that is fitted to the measured shifts of 27 sites. How well it ranks similar crystals hasn't been tested.", "Spin–orbit coupling is left out, which can move the gradients at and beside Sn. In our tests it moved some heavy elements' by next to nothing, and Bi's in Bi₂Se₃ by over half."], "values": {"sites": {"Sn": {"isomer_shift_mm_per_s": 1.57, "quadrupole_splitting_mm_per_s": 0.73, "Vzz_1e21_V_per_m2": -8.44, "asymmetry": 0.56, "Vzz_axis": "along c (towards a neighbouring Cu)"}}}, "structure": {"cell": {"a": 8.026, "c": 7.739}, "sites": [["Ca", "4a", 0, 0, 0.25], ["Cu", "16l", 0.1368, 0.6368, 0.1629], ["Sn", "8h", 0.3384, 0.8384, 0]], "relaxed_in": "r²SCAN", "starting_structure": "a calculated one from the Alexandria database"}, "ground_state": {"method": "r²SCAN", "program": "dft", "energy_above_hull_meV_per_atom": 24, "magnetic_order": "none"}, "notes_on_the_results": {"notes": ["At Sn, a coarser mesh of k-points changes the quadrupole splitting by 0.07 mm/s.", "By Löwdin's projections, Sn's valence shell holds 1.48 s and 3.51 p electrons, of which the p orbital along the axis of Vzz holds 1.22 electrons, and the two across it 1.14 each on average. These counts move charge from anions to cations, so they compare only between sites with like neighbours, and to about 0.03 electron. In our tests an imbalance of under 0.2 electron followed the gradient poorly. In a few test crystals an s electron was worth about +3.6 mm/s of shift, and a p electron −0.4."]}, "run_times": {"this_property": ["r²SCAN single point with electric field gradients (14 atoms, 768 k-points): 12 s on 16 vCPUs (AMD EPYC).", "r²SCAN single point with electric field gradients (14 atoms, 7×7×7 k-mesh): 58 s on 4 vCPUs (Intel Xeon).", "r²SCAN single point (14 atoms, 7×7×7 k-mesh): 65 s on 4 vCPUs (Intel Xeon).", "Together these used 11 vCPU-minutes."]}}